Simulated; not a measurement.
{"formula": "RuSi", "space_group": "P2_13", "property": "a dopant's or impurity's charge states, levels and formation energy", "of": {"defect": "H on Si's site"}, "series": ["Guests on Si's site in RuSi (P2_13)", "H on Si's site in different crystals"], "results": {"r²SCAN": {"method": {"name": "r²SCAN supercell at one k-point, searched from several starting structures in PBEsol, corrected for its size, and set against HSE06's band edges, with the energies of the states that are stable or nearly so from a larger supercell of 160 atoms at four k-points", "program": "VASP 6.6.1 for the supercells and the alignment of the band edges, and our DFT code for the host's permittivities, gap in HSE06 and competing phases, with our own scripts for the search, the relaxations and the size correction", "known_error": "As it's run here, 16 levels of single donors were 0.12 eV from measured ones on average, or 39% of their mean depth. It gave no value for 4 more, which may be the harder ones. For impurities of all sorts it missed our pass mark in Ge, since it lacked over a fifth of the levels and it often mistook the change from one guest to another: 29 levels were 24% of the gap off on average, and mostly too high. The tests of the method as it's run here weren't blind: the calculation, and our rules for which values count, were refined after results on those cases had been seen, though nothing was fitted to them. With earlier builds and no larger supercell, a blind test missed our pass mark on 20 donors, whose depths were 0.15 eV from measured ones on average (75% of the mean depth). Formation energies were checked only for 8 interstitial 3d metals in Si, and were 0.43 eV (16%) from measured ones on average, and mostly too low.", "formation_energies": "They are VASP's, all raised by 0.06 eV, which is our DFT code's difference from it on single points at a charge of −2, each with its own elements. That is because VASP's PAW files here are lighter."}, "values": {"host_band_gap_in_HSE06_eV": 0.74, "stable_charges": [-1, -2, -3], "further_charges_may_be_stable": true, "transition_levels": [{"charges": "-1/-2", "above_valence_band_eV": null, "below_conduction_band_eV": null}, {"charges": "-2/-3", "above_valence_band_eV": 0.51, "below_conduction_band_eV": 0.23}], "formation_energy_with_fermi_level_at_valence_band_top_eV": {"-1": null, "-2": 2.77, "-3": 3.29}, "formation_energy_with_fermi_level_in_mid_gap_eV": 2.03, "growth_for_these_energies": {"favours_the_defect": "most", "chemical_potentials_from_elements_at_0_K_eV": {"H": -0.71, "Si": -1.32}, "in_equilibrium_with": ["H₂ gas at 1000 K and 1 bar", "elemental Ru"]}, "unpaired_electrons": {"-2": 1, "-3": 0}}, "bader_charges": {"method": "Bader's partition of r²SCAN's density in our DFT code, on VASP's structures and spins, in units of e. They are usually much smaller than formal charges.", "by_the_cell's_charge": {"−2": {"guest": -0.16, "atom_that_it_replaces": 0.77, "nearest_neighbours": [{"element": "Ru", "count": 3, "mean_charge": -0.59, "in_the_perfect_crystal": -0.77}]}, "−3": {"guest": -0.16, "atom_that_it_replaces": 0.77, "nearest_neighbours": [{"element": "Ru", "count": 3, "mean_charge": -0.63, "in_the_perfect_crystal": -0.77}]}}}, "second_code": {"method": "Our DFT code repeated the stable states in r²SCAN as single points on VASP's structures and spins, with its own PAW files and its own energies of the elements. It then searched each for a lower electronic state, with the spin free and the atoms held. The structures, the band edges, any change in a larger supercell and any hydrogen-like estimate are taken from the first calculation, so those aren't checked.", "levels_above_valence_band": {"(−2/−3)": {"VASP_eV": 0.51, "dft_eV": 0.49, "difference_as_percent_of_the_gap": -3.4}}, "formation_energy_from_the_elements_in_mid_gap": {"VASP_eV": 2.58, "dft_eV": 2.64, "difference_as_percent": 2.5}, "search_by_charge": {"−2": "It found no state more than 0.05 eV lower.", "−3": "It found no state more than 0.05 eV lower."}}}, "HSE06": {"method": {"name": "HSE06 supercell at one k-point, with the atoms relaxed from where r²SCAN left them after a search in PBEsol, and corrected for its size, with r²SCAN's changes of energy in a larger supercell of 160 atoms at four k-points", "program": "Our DFT code, after the semilocal runs in VASP 6.6.1, with our own scripts for the search, the relaxations and the size correction", "known_error": "As it's run here, 19 levels of single donors were 0.10 eV from measured ones on average, or 32% of their mean depth. It gave no value for 1 more, which may be the harder ones. For impurities of all sorts it missed our pass mark in Ge, since it lacked over a fifth of the levels and it often mistook the change from one guest to another: 30 levels were 24% of the gap off on average, and mostly too high. The tests of the method as it's run here weren't blind: the calculation, and our rules for which values count, were refined after results on those cases had been seen, though nothing was fitted to them. With an earlier build of VASP, no larger supercell and the atoms held, a blind test missed our pass mark on 20 donors, whose depths were 0.13 eV from measured ones on average (59% of the mean depth)."}, "values": {"host_band_gap_eV": 0.74, "stable_charges": null, "transition_levels": [{"charges": "0/-1", "above_valence_band_eV": null, "below_conduction_band_eV": null}, {"charges": "-1/-2", "below_conduction_band_eV": 0.59, "doubt": "Its hole may be widely spread, which in so small a cell makes it too deep"}, {"charges": "-2/-3", "above_valence_band_eV": 0.24, "below_conduction_band_eV": 0.5}], "capture_of_a_carrier": {"check_of_the_relaxation_energy": {"method": "r²SCAN in VASP, on its own structures, corrected for each cell's size", "in_the_first_supercell_at_one_k_point_eV": 0.05, "in_160_atoms_with_four_k_points_eV": 0.04}, "charge_before": -2, "captures": "electron", "zero_phonon_line_eV": 0.5, "relaxation_energy_eV": 0.07, "mean_phonon_energy_meV": null, "huang_rhys_factor": null, "classical_barrier_to_nonradiative_capture_eV": null, "emission_peak_if_radiative_eV": 0.43, "emission_width_at_300_K_eV": 0.14}}}, "DD-RSH-CAM": {"method": {"name": "DD-RSH-CAM supercell at one k-point, with the atoms relaxed from where r²SCAN left them after a search in PBEsol, and corrected for its size, with r²SCAN's changes of energy in a larger supercell of 160 atoms at four k-points", "program": "Our DFT code, after the semilocal runs in VASP 6.6.1, with our own scripts for the search, the relaxations and the size correction", "known_error": "As it's run here, 20 levels of single donors were 0.15 eV from measured ones on average, or 50% of their mean depth, and mostly too deep. For impurities of all sorts it missed our pass mark in Ge, since it lacked over a fifth of the levels and it often mistook the change from one guest to another: 30 levels were 23% of the gap off on average, and mostly too high. The tests of the method as it's run here weren't blind: the calculation, and our rules for which values count, were refined after results on those cases had been seen, though nothing was fitted to them. With an earlier build of VASP, no larger supercell and the atoms held, a blind test missed our pass mark on 17 donors, whose depths were 0.19 eV from measured ones on average (79% of the mean depth)."}, "values": {"host_band_gap_eV": 0.47, "stable_charges": null, "transition_levels": [{"charges": "0/-1", "above_valence_band_eV": null, "below_conduction_band_eV": null}, {"charges": "-1/-2", "above_valence_band_eV": null, "below_conduction_band_eV": null}, {"charges": "-2/-3", "above_valence_band_eV": 0.18, "below_conduction_band_eV": 0.29}], "capture_of_a_carrier": {"check_of_the_relaxation_energy": {"method": "r²SCAN in VASP, on its own structures, corrected for each cell's size", "in_the_first_supercell_at_one_k_point_eV": 0.05, "in_160_atoms_with_four_k_points_eV": 0.04}, "charge_before": -2, "captures": "electron", "zero_phonon_line_eV": 0.29, "relaxation_energy_eV": null, "mean_phonon_energy_meV": null, "huang_rhys_factor": null, "classical_barrier_to_nonradiative_capture_eV": null, "emission_peak_if_radiative_eV": null, "emission_width_at_300_K_eV": null}}}}, "formation_energy_from_the_elements_in_mid_gap": {"about": "The guest comes from its element at 0 K, and any atom that it replaces returns to its own, so no compound limits their chemical potentials. The Fermi level is in the middle of HSE06's gap, and each method has its own lowest charge there. The elements have r²SCAN's structures and magnetic orders in each method, but for weak moments and moves worth under 0.05 eV, and any change that r²SCAN found in a larger supercell is added in each. Unless it's noted otherwise, the r²SCAN and rev-vdW-DF2 values are VASP's, shifted by our DFT code's difference from it on single points in r²SCAN. The HSE06 value comes from the same code and supercells as its levels, with no dispersion forces. The rev-vdW-DF2 value comes from single points in VASP on r²SCAN's structures and spins, at each charge within 0.5 eV of the lowest in r²SCAN. HSE06's and rev-vdW-DF2's formation energies haven't been checked against measurements.", "r²SCAN": {"program": "VASP, shifted towards our DFT code", "charge": -2, "energy_eV": 2.64}, "HSE06": {"no_value": "It isn't settled in this method."}, "rev-vdW-DF2": {"program": "VASP, shifted towards our DFT code", "charge": -2, "energy_eV": 2.55}, "agreement": {"on_the_sign": "they agree", "spread_eV": 0.09, "spread_as_percent_of_the_mean_size": 3}}, "explaining_quantities": {"about": "These are for the first supercell, and the charges that came out stable, except those whose energy is only an estimate. Each functional relaxes from the last one's structure, and stops once it's predicted to gain under 8 meV more (16 in r²SCAN, after its first step), so distances may be a few hundredths of an Å off its own minimum, or still the last one's. One k-point can split bonds that should be equal, by as much as 6% for a soft centre in a narrow gap, and so a splitting of that size doesn't show a real distortion. A guest's move off its site may be false too. Orbitals are Kohn–Sham ones at the supercell's one k-point, which misses the band edges, and count from that functional's own valence-band top with no correction for the cell's charge, so they aren't transition levels. The nearest atoms needn't all be bonded.", "host_band_edges_on_r²SCAN's_structure_with_the_mean_potentials_aligned": {"r²SCAN": {"valence_band_top_eV": 0.0, "conduction_band_bottom_eV": 0.29}, "HSE06": {"valence_band_top_eV": -0.31, "conduction_band_bottom_eV": 0.43}}, "host_static_permittivity_in_r²SCAN_principal_values": [49.6, 49.6, 49.6], "r²SCAN": {"moments_and_shares": "within VASP's atomic spheres", "nearest_atoms_of_the_replaced_atom_Å": {"Ru": [2.38, 2.41, 2.41, 2.42, 2.69, 2.69, 2.69], "Si": [2.92, 2.92, 2.93, 2.93, 2.93]}, "by_charge": {"-2": {"no_atom_moved_in_this_functional": true, "nearest_atoms_Å": {"Ru": [1.83, 1.86, 1.87, 3.14, 3.17, 3.19], "Si": [2.68, 2.7, 2.75, 3.2, 3.21, 3.23]}, "guest_off_its_site_Å": 0.93, "largest_move_of_a_host_atom_Å": 0.11, "the_cell's_moment_μB": 1, "moment_on_the_guest_μB": 0.0, "highest_filled_orbital": {"eV": 0.04, "percent_on_the_guest": 0}, "lowest_empty_orbital": {"eV": 0.15, "percent_on_the_guest": 0}}, "-3": {"no_atom_moved_in_this_functional": true, "nearest_atoms_Å": {"Ru": [1.85, 1.85, 1.88, 3.16, 3.16, 3.19], "Si": [2.68, 2.7, 2.73, 3.19, 3.21, 3.22]}, "guest_off_its_site_Å": 0.94, "largest_move_of_a_host_atom_Å": 0.11, "the_cell's_moment_μB": 0, "highest_filled_orbital": {"eV": 0.08, "percent_on_the_guest": 0}, "lowest_empty_orbital": {"eV": 0.37, "percent_on_the_guest": 0}}}}, "HSE06": {"moments_and_shares": "Hirshfeld's and Voronoi's, in our DFT code", "nearest_atoms_of_the_replaced_atom_Å": {"Ru": [2.37, 2.4, 2.4, 2.41, 2.7, 2.71, 2.71], "Si": [2.92, 2.92, 2.93, 2.93, 2.93]}, "by_charge": {"-1": {"is_settled": false, "nearest_atoms_Å": {"Ru": [1.8, 1.84, 1.89, 3.14, 3.19, 3.26], "Si": [2.62, 2.73, 2.77, 3.14, 3.22, 3.23]}, "guest_off_its_site_Å": 0.96, "largest_move_of_a_host_atom_Å": 0.11, "the_cell's_moment_μB": 0, "highest_filled_orbital": {"eV": -0.07, "percent_on_the_guest": 2}, "lowest_empty_orbital": {"eV": 0.28, "percent_on_the_guest": 2}}, "-2": {"is_settled": false, "nearest_atoms_Å": {"Ru": [1.79, 1.83, 1.88, 3.17, 3.22, 3.27], "Si": [2.63, 2.72, 2.78, 3.12, 3.17, 3.21]}, "guest_off_its_site_Å": 0.99, "largest_move_of_a_host_atom_Å": 0.12, "the_cell's_moment_μB": 1, "moment_on_the_guest_μB": 0.0, "highest_filled_orbital": {"eV": -0.07, "percent_on_the_guest": 2}, "lowest_empty_orbital": {"eV": 0.38, "percent_on_the_guest": 3}}, "-3": {"is_settled": false, "nearest_atoms_Å": {"Ru": [1.84, 1.84, 1.86, 3.21, 3.22, 3.23], "Si": [2.69, 2.71, 2.72, 3.15, 3.16, 3.17]}, "guest_off_its_site_Å": 0.98, "largest_move_of_a_host_atom_Å": 0.12, "the_cell's_moment_μB": 0, "highest_filled_orbital": {"eV": -0.04, "percent_on_the_guest": 1}, "lowest_empty_orbital": {"eV": 0.8, "percent_on_the_guest": 0}}}}, "DD-RSH-CAM": {"moments_and_shares": "Hirshfeld's and Voronoi's, in our DFT code", "nearest_atoms_of_the_replaced_atom_Å": {"Ru": [2.38, 2.41, 2.41, 2.41, 2.69, 2.7, 2.7], "Si": [2.92, 2.92, 2.93, 2.93, 2.93]}, "by_charge": {"-2": {"is_settled": false, "nearest_atoms_Å": {"Ru": [1.8, 1.83, 1.86, 3.18, 3.23, 3.26], "Si": [2.65, 2.71, 2.76, 3.11, 3.16, 3.18]}, "guest_off_its_site_Å": 1.0, "largest_move_of_a_host_atom_Å": 0.11, "the_cell's_moment_μB": 1, "moment_on_the_guest_μB": 0.0, "highest_filled_orbital": {"eV": -0.03, "percent_on_the_guest": 1}, "lowest_empty_orbital": {"eV": 0.22, "percent_on_the_guest": 2}}, "-3": {"is_settled": false, "nearest_atoms_Å": {"Ru": [1.82, 1.83, 1.85, 3.23, 3.24, 3.25], "Si": [2.68, 2.71, 2.72, 3.11, 3.13, 3.13]}, "guest_off_its_site_Å": 1.03, "largest_move_of_a_host_atom_Å": 0.12, "the_cell's_moment_μB": 0, "highest_filled_orbital": {"eV": -0.01, "percent_on_the_guest": 1}, "lowest_empty_orbital": {"eV": 0.52, "percent_on_the_guest": 0}}}}}, "structure": {"host": {"relaxed_in": "r²SCAN", "relaxed_by": "our DFT code", "cell": {"a": 4.705}, "sites": [["Ru", "4a", 0.1206, 0.1206, 0.1206], ["Si", "4a", 0.4124, 0.4124, 0.4124]], "starting_structure": "a calculated one from the Materials Project"}, "defect_in_r²SCAN": {"supercell_vectors_Å": [[0.0, -4.705, -9.41], [-9.41, 0.0, 4.705], [-4.705, 9.41, 0.0]], "the_16_nearest_atoms_from_the_guest_by_charge_Å": {"-2": [["Ru", -0.63, 1.67, 0.43], ["Ru", 1.69, 0.4, -0.67], ["Ru", 0.46, -0.7, 1.67], ["Si", -2.02, 0.25, 1.74], ["Si", 0.28, 1.74, -2.05], ["Si", 1.78, -2.08, 0.25], ["Ru", -3.03, 0.42, -0.69], ["Ru", -0.65, -3.07, 0.44], ["Ru", 0.47, -0.7, -3.07], ["Si", 0.31, 1.79, 2.63], ["Si", 1.84, 2.61, 0.28], ["Si", 2.67, 0.26, 1.8], ["Ru", -1.94, -1.97, -1.97], ["Si", -1.98, 0.24, -2.82], ["Si", -2.79, -2.03, 0.24], ["Si", 0.27, -2.83, -2.01]], "-3": [["Ru", 1.68, 0.4, -0.66], ["Ru", -0.66, 1.67, 0.45], ["Ru", 0.44, -0.71, 1.68], ["Si", 0.25, 1.73, -2.03], ["Si", -2.04, 0.23, 1.76], ["Si", 1.76, -2.08, 0.26], ["Ru", -3.06, 0.42, -0.68], ["Ru", 0.45, -0.7, -3.05], ["Ru", -0.68, -3.08, 0.46], ["Si", 1.82, 2.6, 0.3], ["Si", 0.29, 1.79, 2.65], ["Si", 2.64, 0.26, 1.81], ["Ru", -1.96, -1.97, -1.96], ["Si", -2.0, 0.24, -2.8], ["Si", 0.26, -2.83, -2.0], ["Si", -2.81, -2.03, 0.26]]}}}, "notes": {"on all the methods": ["Charges from +1 to −3 were calculated, in a supercell of 72 atoms whose images lie 10.5 Å apart. There, at one mean-value k-point, away from Γ, VASP relaxed 41 defect structures with PBEsol, and then, with r²SCAN, the best at each charge that the defect held. A relaxation stops, often at its first step in the second functional, once it is predicted to gain under 4 meV more in the first or 8 meV in the second (16 after its first step), and that gain is counted. One that runs out of steps may have up to 50 meV left. The size correction (after Kumagai and Oba) uses a static permittivity of 50. Across a direct gap of only 0.43 eV that permittivity may be too large, and so the correction too small. Of the structures in PBEsol, 24 began from random distortions, at charges of −2 and −3, and four of these came to no usable end. Where PBEsol left other forms near the best there, the lowest few were relaxed in r²SCAN too. That stage found no clearly lower state that is counted.", "Only the nearest neighbours are listed, so longer bonds may be left out.", "Every value leaves out spin–orbit coupling, which in r²SCAN narrows the host's gap by 0.07 eV (25%).", "The host was relaxed with its symmetry kept. On a coarser k-mesh that both codes took, VASP's gap with the supercell's PAW files differs from our DFT code's in HSE06 by −0.002 eV (−0.3%), and in DD-RSH-CAM by −0.002 eV (−0.4%).", "DD-RSH-CAM's share of exact exchange comes from the electronic permittivity in r²SCAN, and wasn't made self-consistent. Fitted to the screening in the random-phase approximation on r²SCAN's bands, its inverse range is 1.54 Å⁻¹.", "The search can still miss a lower structure. In 91 settled defects of a random sample, twelve further random starting structures at each charge that they held lowered the least energy at some Fermi level by over 0.1 eV in 11, in r²SCAN's first supercell. The median of those falls was 0.4 eV (17% of the gap), and the largest 1.9 eV. Counting unstable charges too, 27 of 424 states fell by over 0.1 eV. This record's values include no such further random structures.", "To scale any error here, 0.1 eV is 13% of this crystal's gap in HSE06. The tests and other runs of ours that the methods' notes cite mostly used earlier builds of the programs."], "on r²SCAN": ["Aligned by the mean electrostatic potential, HSE06's valence-band top lies 0.31 eV below r²SCAN's, and its conduction-band bottom 0.14 eV above r²SCAN's, whose gap is 0.29 eV with the supercell's settings. Unless it is said below, a deep level stays put while those edges move, so its depth changes by that edge's shift.", "With r²SCAN, VASP also relaxed the states that are stable or nearly so in a larger supercell, of 160 atoms whose images lie 14.1 Å apart, and corrected them likewise. That changed their energies by +0.04 eV at −2 and +0.01 eV at −3. In that cell they and the perfect crystal were last relaxed with four k-points in place of one, which by itself changed their energies by up to 0.01 eV. The results include those changes, while the structures and the relaxation that follows a capture are the first cell's. Any other charge takes the change of the nearest one that was repeated. Counting from the valence-band top, the first cell alone gave (0/−1) not settled; (−1/−2) not settled; (−2/−3) at 0.55 eV.", "The level (−1/−2) isn't given: a further hole may well be held like the one before it, but this method can't show how deeply. It isn't known whether the defect can turn positive.", "At a charge of −2, with one unpaired electron and 30% of the atoms' spin on two Ru, it has 3 Ru at 1.83 to 1.87 Å, where Si had 7 Ru at 2.38 to 2.70 Å (of which 4 Ru are now 3.14 to 3.40 Å away), and lies 0.9 Å off the site. At a charge of −3, it has 3 Ru at 1.85 to 1.88 Å, where Si had 7 Ru at 2.38 to 2.70 Å (of which 4 Ru are now 3.16 to 3.40 Å away), and lies 0.9 Å off the site.", "The following capture's numbers are only for information, and aren't settled, since its level may in truth be shallow. At a charge of −3 the defect can capture a hole from the valence-band top, which frees 0.51 eV. The atoms then move, by 0.4 amu^½ Å in mass-weighted distance, and give 0.03 eV to phonons, so the emission peaks at 0.48 eV. They relax too little within the cell for the phonons' energy to be told from noise, but by a classical estimate the band is 0.09 eV wide at half its height at 300 K. As it came, that energy is 59 meV, for a Huang–Rhys factor of 0.5, which is only for information. The two states' parabolas cross 2.1 eV up, which is the classical barrier to capture without light. Any error in HSE06's gap passes into these energies.", "That near the conduction-band bottom, and at so high a charge, (−2/−3) may not lie in the gap at all, given the error of the correction for the cell's size.", "By a count of its electrons it could be a donor, but no run at a positive charge gave a state that is counted. r²SCAN's valence band lies above HSE06's, and may cover a donor level. So any level near that band may be wrong, and a positive charge may be stable. Whether a charge more positive than −1 is stable isn't known, since that turns on an energy that this method can't give.", "These numbers aren't settled, and are only for information. With the Fermi level at the valence-band top, the formation energy came out at 2.73 eV or less at a charge of 0 and 2.74 eV or less at −1. A bound isn't a run's energy, but that of the next charge with a weakly bound carrier added.", "H₂ is taken as no richer than at 1000 K and 1 bar, and all else is at 0 K.", "The depth of the level (−2/−3) is nearly all the valence-band top's move to HSE06's and the size correction, so it may in truth be shallow.", "The chemical potentials rest on energies at 0 K in r²SCAN, by our DFT code, of the elements, the host and any competing phases, each relaxed within its symmetry and searched for lower magnetic states in small cells. Those phases were picked from lists of known and predicted crystals by earlier calculations and learned potentials' estimates, so one may have been missed. Unmeasured cells that seem to be only the host with a little of the guest weren't counted."], "on HSE06": ["Our DFT code then relaxed the perfect cell and three of the defect's structures in HSE06, on the same lattice. The perfect cell's atoms moved by up to 0.02 Å, which gained 0.09 eV, and the defect's structures were given the same moves beforehand. The valence-band top and the gap of 0.74 eV are HSE06's by our DFT code for the crystal's own cell, whose atoms were relaxed likewise, but on a k-mesh and with its symmetry kept. That hardly changed the gap.", "A carrier is widely spread in the hybrid. In so small a cell such a hole's exchange with itself and the size correction tend to make its level too deep, and it may really be shallow.", "At each structure's end our DFT code searched for a lower electronic state, with the net spin free. The atoms were held in that search, so it can miss a state that is lower only once they have moved. For the states that count it found none more than 0.03 eV lower.", "With r²SCAN, VASP also relaxed the states that are stable or nearly so in a larger supercell, of 160 atoms whose images lie 14.1 Å apart, and corrected them likewise. That changed their energies by +0.04 eV at −2 and +0.01 eV at −3. In that cell they and the perfect crystal were last relaxed with four k-points in place of one, which by itself changed their energies by up to 0.01 eV. HSE06 wasn't run in that cell, and its energies at those charges are given the same changes. Any other charge takes the change of the nearest one that was repeated.", "As the Fermi level rises through the gap, the defect's charge seems to go from 0 to −1, then −2, then −3. (0/−1) isn't settled, and came out shallow: no deeper state of its hole was found, and a hydrogen-like model with a calculated band mass of 1.8 free-electron masses binds it by under 0.01 eV. (−1/−2) lies 0.15 eV above the valence-band top and 0.59 eV below the conduction-band bottom. (−2/−3) lies 0.24 eV above the valence-band top and 0.50 eV below the conduction-band bottom. No positive state was found to be stable in the gap.", "Counting from the valence-band top, the study from r²SCAN's energies, in the same gap, has (0/−1) not settled; (−1/−2) not settled; (−2/−3) at 0.51 eV. Not all of that study's levels are settled.", "At a charge of −1, it has 3 Ru at 1.80 to 1.89 Å, where Si had 7 Ru at 2.36 to 2.72 Å (of which 4 Ru are now 3.14 to 3.42 Å away), and lies 1.0 Å off the site. At a charge of −2, with one unpaired electron and 38% of the atoms' spin on two Ru, it has 3 Ru at 1.79 to 1.88 Å, where Si had 7 Ru at 2.36 to 2.72 Å (of which 4 Ru are now 3.17 to 3.46 Å away), and lies 1.0 Å off the site. At a charge of −3, it has 3 Ru at 1.85 Å, where Si had 7 Ru at 2.36 to 2.72 Å (of which 4 Ru are now 3.21 to 3.45 Å away), and lies 1.0 Å off the site.", "The defect's own relaxation in HSE06 gained 0.03 eV at −1, 0.02 eV at −2 and 0.03 eV at −3. At a charge of −1 a carrier has a wide orbital, which in so small a cell gains up to 0.14 eV too much by exchange with itself, so it may be bound that much less.", "At a charge of −2 the defect can capture an electron from the conduction-band bottom, which frees 0.50 eV. The atoms then move, by 0.6 amu^½ Å in mass-weighted distance, and give 0.07 eV to phonons, so the emission peaks at 0.43 eV. Of that relaxation, 0.02 eV is the correction for the cell's size, mostly for the ions' polarisation beyond it. The motion and its forces are only those within the cell. They relax too little within the cell for the phonons' energy to be told from noise, but by a classical estimate the band is 0.14 eV wide at half its height at 300 K. As it came, that energy is 62 meV, for a Huang–Rhys factor of 1.2, which is only for information. The two states' parabolas cross 0.64 eV up, which is the classical barrier to capture without light. Any error in HSE06's gap passes into these energies. With so little relaxation the barrier can't be told from noise either. This hybrid's light, as it's calculated here, wasn't checked against measurement.", "The study in r²SCAN has this doubt. By a count of its electrons it could be a donor, but no run at a positive charge gave a state that is counted. r²SCAN's valence band lies above HSE06's, and may cover a donor level. So any level near that band may be wrong, and a positive charge may be stable.", "The charge −2 is stable by only 0.04 eV, which is within this method's error, so it may not be stable at all."], "on DD-RSH-CAM": ["Our DFT code then relaxed the perfect cell and three of the defect's structures in DD-RSH-CAM, on the same lattice. The perfect cell's atoms moved by up to 0.01 Å, which gained 0.03 eV, and the defect's structures were given the same moves beforehand. The valence-band top and the gap of 0.47 eV are DD-RSH-CAM's by our DFT code for the crystal's own cell, whose atoms were relaxed likewise, but on a k-mesh and with its symmetry kept. That hardly changed the gap. DD-RSH-CAM's share of exact exchange falls from 100% at short range to 3% at long range, which is the inverse of the crystal's electronic permittivity, and is half way between at 0.3 Å. Where a band edge is made of d levels whose shell isn't full, DD-RSH-CAM's gap can be far too wide: by 1 to 3 eV in the monoxides from MnO to NiO (Liu et al., 2020, J. Phys.: Condens. Matter 32, 015502). In our tests it is 0.7 eV too wide in TiO₂, whose shell is empty, and in LiCoO₂, whose cobalt has no moment, it is 6.5 eV where HSE06 gives 4.2.", "At each structure's end our DFT code searched for a lower electronic state, with the net spin free. The atoms were held in that search, so it can miss a state that is lower only once they have moved. For the states that count it found none more than 0.03 eV lower.", "With r²SCAN, VASP also relaxed the states that are stable or nearly so in a larger supercell, of 160 atoms whose images lie 14.1 Å apart, and corrected them likewise. That changed their energies by +0.04 eV at −2 and +0.01 eV at −3. In that cell they and the perfect crystal were last relaxed with four k-points in place of one, which by itself changed their energies by up to 0.01 eV. DD-RSH-CAM wasn't run in that cell, and its energies at those charges are given the same changes. Any other charge takes the change of the nearest one that was repeated.", "As the Fermi level rises through the gap, the defect's charge seems to go from 0 to −1, then −2, then −3. (0/−1) isn't settled: at a charge of 0, a further hole may well be held like the one before it, but this method can't show by how much. (−1/−2) isn't settled: at a charge of −1, a further hole may well be held like the one before it, but this method can't show by how much. (−2/−3) lies 0.18 eV above the valence-band top and 0.29 eV below the conduction-band bottom. It isn't known whether the defect can turn positive.", "Counting from the valence-band top, the study from r²SCAN's energies, in HSE06's gap of 0.7 eV, has (0/−1) not settled; (−1/−2) not settled; (−2/−3) at 0.51 eV. That puts (−2/−3) 0.23 eV below HSE06's conduction-band bottom. Not all of that study's levels are settled.", "At a charge of −2, with one unpaired electron, it has 3 Ru at 1.80 to 1.86 Å, where Si had 7 Ru at 2.37 to 2.71 Å (of which 4 Ru are now 3.18 to 3.48 Å away), and lies 1.0 Å off the site. At a charge of −3, it has 3 Ru at 1.82 to 1.85 Å, where Si had 7 Ru at 2.37 to 2.71 Å (of which 4 Ru are now 3.23 to 3.50 Å away), and lies 1.0 Å off the site.", "In DD-RSH-CAM some of the charge is in a band at a charge of −1, so that state is left out.", "The defect's own relaxation in DD-RSH-CAM gained 0.02 eV at −2 and 0.02 eV at −3.", "At a charge of −2 the defect can capture an electron from the conduction-band bottom, which frees 0.29 eV. The atoms then move, by 0.5 amu^½ Å in mass-weighted distance. Any error in DD-RSH-CAM's gap passes into these energies. With the atoms held, the captured electron's level lies near its band as the supercell's own run has that, which needn't be at the edge from which these energies count. So it may be mixed with that band's states, which would weaken the forces, and the relaxation energy, the phonons' energy, the Huang–Rhys factor, the barrier and any emission aren't settled. This hybrid's light, as it's calculated here, wasn't checked against measurement.", "That near the conduction-band bottom, and at so high a charge, (−2/−3) may not lie in the gap at all, given the error of the correction for the cell's size.", "These further numbers aren't settled. A state at a charge of −1 isn't counted, since some of the charge is in a band. If it is counted, then by DD-RSH-CAM's own states, at −1, −2 and −3, (−1/−2) lies 0.13 eV above the valence-band top. The energy of so spread a hole depends on the cell. At its one k-point, the perfect crystal's highest filled level lies 0.10 eV below the valence-band top, and the hole gains up to 0.06 eV by exchange with itself.", "The study in r²SCAN has this doubt. By a count of its electrons it could be a donor, but no run at a positive charge gave a state that is counted. r²SCAN's valence band lies above HSE06's, and may cover a donor level. So any level near that band may be wrong, and a positive charge may be stable."]}, "run_times": ["HSE06 single point, with a search for lower states, in our DFT code, 2 runs (72 atoms): 263 to 725 s each on 8 vCPUs (AMD EPYC, Intel Xeon).", "HSE06 relaxation, with a search for lower states, in our DFT code, 4 runs (72 atoms): 552 to 1,864 s each on 8 vCPUs (AMD EPYC, Intel Xeon).", "HSE06 band edges of the host in our DFT code, 2 runs (8 atoms): 23 to 26 s each on 16 vCPUs (AMD EPYC, Intel Xeon).", "HSE06 relaxation of the host's own cell in our DFT code (8 atoms): 15 s on 8 vCPUs (AMD EPYC).", "DD-RSH-CAM single point, with a search for lower states, in our DFT code, 2 runs (72 atoms): 252 to 540 s each on 8 vCPUs (AMD EPYC).", "DD-RSH-CAM relaxation, with a search for lower states, in our DFT code, 4 runs (72 atoms): 270 to 2,405 s each on 8 vCPUs (AMD EPYC, Intel Xeon).", "DD-RSH-CAM band edges of the host in our DFT code, 2 runs (8 atoms): 27 to 32 s each on 16 vCPUs (AMD EPYC, Intel Xeon).", "DD-RSH-CAM relaxation of the host's own cell in our DFT code (8 atoms): 20 s on 8 vCPUs (AMD EPYC).", "HSE06 single point of a reference in our DFT code, 2 runs (2 atoms): 5 to 13 s each on 8 vCPUs (AMD EPYC).", "r²SCAN single point, with a search for lower states, in our DFT code, 3 runs (72 atoms): 140 to 353 s each on 8 vCPUs (AMD EPYC, Intel Xeon).", "r²SCAN single point of a reference in our DFT code, 2 runs (2 atoms): 3 to 4 s each on 8 vCPUs (AMD EPYC)."]}